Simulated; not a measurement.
{"formula": "Ag2NiV2Te6", "space_group": "P-1", "property": "relaxed structure and formation energy", "method": {"name": "r²SCAN+rVV10", "program": "dft", "known_error": "On compounds with a large volume per atom in our tests, it missed measured formation enthalpies by 0.06 eV per atom and volumes by 1.7% on average. Its competing phases and elements may have used any of our builds. Put on one zero, their energies agreed within 0.13 meV per atom in nine of ten, but about one magnetic run in fifty ended in another state."}, "notes": ["A learned potential took the relaxation's first steps, and DFT finished it. No distortion of lower symmetry was looked for, except any that an order of spins or orbitals brings, so the crystal may be unstable against one.", "The values with spin–orbit coupling rest on a further run, with no atom moved and the spins started along c. All the others leave it out.", "The hull is built from a list of measured and predicted phases of these elements, in the same method. Most of those were relaxed by a learned potential and then loosely by DFT, which in a few left the potential's cell as it was.", "In our tests the cohesive energies of 22 transition metals missed by 0.4 eV per atom on average, and a compound carries its elements' errors in proportion.", "The states at the Fermi level are averaged over about 0.1 eV.", "A label such as Te1 counts that element's sites, in the structure's order.", "Our list of phases has no other structure of this formula, so none was compared.", "A non-collinear magnetic order, of which none was calculated, may be lower.", "r²SCAN+rVV10 can give a metal moments that are too large, or that the real one lacks, and can choose the wrong order."], "caution": "Some of these results are doubtful; see the notes after them.", "structure": {"cell": {"a": 6.497, "b": 6.551, "c": 7.682, "alpha": 88.9, "beta": 88.39, "gamma": 62.74}, "sites": [["Ag", "2i", 0.2245, 0.0405, 0.4786], ["Ni", "1a", 0, 0, 0], ["V", "2i", 0.3439, 0.3572, 0.9974], ["Te", "2i", 0.0053, 0.3134, 0.1979], ["Te", "2i", 0.2981, 0.6928, 0.2148], ["Te", "2i", 0.334, 0.0037, 0.8139]], "relaxed_in": "r²SCAN+rVV10", "before_relaxation": {"source": "a calculated one from the Alexandria database", "space_group": "C2/m", "cell": {"a": 6.784, "b": 11.436, "c": 8.04, "beta": 96.29}, "sites": [["Ag", "4g", 0, 0.1341, 0], ["Ni", "2c", 0, 0, 0.5], ["V", "4h", 0, 0.3585, 0.5], ["Te", "4i", 0.3387, 0, 0.7124], ["Te", "8j", 0.1313, 0.1673, 0.3248]]}}, "values": {"formation_energy_eV_per_atom": -0.24, "energy_above_hull_meV_per_atom": 125, "cohesive_energy_eV_per_atom": 3.53, "band_gap_eV": 0.0, "states_at_fermi_level_per_eV_per_atom": 0.21, "unenhanced_sommerfeld_coefficient_mJ_per_K2_per_mol_of_atoms": 0.49, "density_g_per_cm3": 6.53, "volume_Å3_per_atom": 26.41, "magnetic_order": "antiferromagnetic", "kind_of_order_is_decided_in_this_method": false, "net_moment_μB_per_formula_unit": 0.0, "formation_energy_with_spin_orbit_eV_per_atom": -0.235, "band_gap_with_spin_orbit_eV": 0.0, "states_at_fermi_level_with_spin_orbit_per_eV_per_atom": 0.25, "dimensions_of_bonding": 3, "is_polar": false, "nearest_neighbours_Å": {"Ni–Te": 2.57, "Ag–Te": 2.67, "V–Te": 2.69}, "neighbours": {"Ag": "4 Te (3 at 2.67 to 2.94 and 1 at 3.50 Å) and 2 Ag at 3.20 and 3.40 Å [AgTe₄, with angles of 70 to 149°; 1 more Te at 3.79 Å]", "Ni": "6 Te (2 at 2.57, 2 at 2.59 and 2 at 2.65 Å) [NiTe₆ octahedron]", "V": "6 Te at 2.69 to 2.77 Å and 1 V at 3.33 Å [VTe₆ octahedron, angles 82 to 104°]", "Te1": "1 Ni at 2.59 Å, 1 Ag at 2.75 Å and 2 V at 2.76 and 2.77 Å", "Te2": "1 Ni at 2.65 Å, 2 V at 2.69 and 2.70 Å and 1 Ag at 2.94 Å", "Te3": "1 Ni at 2.57 Å, 2 Ag at 2.67 and 3.50 Å and 2 V at 2.75 and 2.76 Å"}, "shortest_distances_of_other_pairs_Å": {"Ni–V": 3.76}, "lowest_mixture_of_other_formulas": [{"formula": "VTe2", "space_group": "Pa-3", "share_of_atoms": 0.545, "formation_energy_eV_per_atom": -0.547, "structure_is_by_analogy": true}, {"formula": "NiTe2", "space_group": "P-3m1", "share_of_atoms": 0.273, "formation_energy_eV_per_atom": -0.245, "structure_is_from": "the Materials Project"}, {"formula": "Ag", "share_of_atoms": 0.182}], "energy_above_that_mixture_meV_per_atom": 125}, "notes_on_the_results": {"notes": ["The crystal's relaxation began in space group C2/m with 11 atoms in the primitive cell, and didn't keep that symmetry.", "Through its 4 Te, Ag shares edges with 1 Ag, 1 Ni and 2 V, and corners with 2 Ni and 4 V. Through its 6 Te, Ni shares edges with 2 Ag and 6 V, and corners with 4 Ag. Through its 6 Te, V shares edges with 2 Ag, 3 Ni and 3 V, and corners with 4 Ag.", "The formation energy is relative to fcc Ag, ferromagnetic fcc Ni, bcc V and trigonal Te.", "The magnetic order is undecided, since the lowest states are too close to rank with confidence."]}, "run_times": {"relaxation_and_ground_state": ["The learned potential PET-OMat, first guess at the structure, which DFT may not use (11 atoms): 10 s on 4 vCPUs (AMD EPYC).", "r²SCAN+rVV10 single point, 2 runs (11 atoms): 14 s (108 k-points, light settings) and 23 s (30 k-points, spin-polarised) on 4 vCPUs (Intel Xeon).", "r²SCAN+rVV10 single point, 39 runs (spin-polarised): from 8 s (11 atoms, 108 k-points, light settings) to 3.5 min (22 atoms, 200 k-points) on 16 vCPUs, summing to 30 min.", "r²SCAN+rVV10 relaxation, 7 runs (spin-polarised): from 32 s (11 atoms, 144 k-points, 5 steps) to 3.8 min (22 atoms, 192 k-points, 14 steps) on 16 vCPUs, summing to 15 min.", "r²SCAN+rVV10 single point with band energies (22 atoms, 192 k-points, bands at 238 k-points, spin-polarised): 5.7 min on 16 vCPUs (Intel Xeon).", "r²SCAN+rVV10 single point with density of states (22 atoms, 45 k-points, 360-point k-mesh for the density of states, spin-polarised): 44 s on 16 vCPUs (AMD EPYC).", "r²SCAN+rVV10+SOC single point with density of states (22 atoms, 45 k-points, 360-point k-mesh for the density of states): 3.9 min on 16 vCPUs (AMD EPYC).", "Together these used 15 vCPU-hours."]}}